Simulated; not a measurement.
{"formula": "Zr2FeAl3", "space_group": "R-3m", "property": "magnetic moments under pressure", "method": {"name": "r²SCAN, from cells of slightly less and more volume with the shape and atoms relaxed, at 0 K", "program": "dft", "known_error": "In our tests of r²SCAN on three strongly magnetic metals, the net moment's fall with pressure was within 12% of the measured one in two of them, but three times too small in YFe₂, and in 29 crystals whose d ln m/d ln V was 1 or more, another meta-GGA found no magnetic order in half, and typically differed by a factor of two in the rest."}, "notes": ["The remaining notes are on the crystal's structure and ground state.", "r²SCAN puts the magnetic metals Cr, Fe and Co too low in energy beside many of their compounds, so one that has been made can seem unstable, most of all where that element is among its competing phases.", "r²SCAN can give a metal moments that are too large, or that the real one lacks, and can choose the wrong order."], "values": {"log_moment_slope_with_log_volume": 0.99, "hydrostatic_bulk_modulus_GPa": 122}, "structure": {"cell": {"a": 5.277, "c": 12.677}, "sites": [["Zr", "6c", 0, 0, 0.3733], ["Fe", "3a", 0, 0, 0], ["Al", "9d", 0.5, 0, 0.5]], "relaxed_in": "r²SCAN", "starting_structure": "a calculated one from the Alexandria database"}, "ground_state": {"method": "r²SCAN", "program": "dft", "energy_above_hull_meV_per_atom": 6, "magnetic_order": "ferromagnetic"}, "notes_on_the_results": {"notes": ["With 2% less and more volume (steps of 0.02 in ln V), and the shape and atoms relaxed, in the same magnetic order, the pressure changes by +2.54 and −2.35 GPa, which is a bulk modulus of 122 GPa. Each 1% of volume changes a by 0.34% and c by 0.32%.", "The integral of the spin density's size, which is 0.66 μB per atom, changes by −2.01% when squeezed and by +1.95% when stretched, so d ln m/d ln V is 0.99. The net moment changes by −0.043 and +0.040 μB per formula unit.", "The remaining notes are on the crystal's structure and ground state.", "Another structure of this formula, one from Alexandria in space group P6_3/mmc, lies 6 meV per atom below the crystal."]}, "run_times": {"this_property": ["r²SCAN relaxation in a fixed cell, 5 runs (6 atoms, 1,024 k-points, spin-polarised): from 11 s (1 step) to 20 s (3 steps) on 16 vCPUs (AMD EPYC), summing to 73 s."]}}